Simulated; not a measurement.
{"formula": "Ti5Mn24", "space_group": "I-43m", "property": "relaxed structure and formation energy", "method": {"name": "r²SCAN", "program": "dft", "known_error": "On magnetic metals in our tests, it missed measured formation enthalpies by 0.08 eV per atom and volumes by 2% on average. Its competing phases and elements may have used any of our builds. Put on one zero, their energies agreed within 0.13 meV per atom in nine of ten, but about one magnetic run in fifty ended in another state."}, "notes": ["A learned potential took the relaxation's first steps, and DFT finished it. No distortion of lower symmetry was looked for, except any that an order of spins or orbitals brings, so the crystal may be unstable against one.", "The hull is built from a list of measured and predicted phases of these elements, in the same method. Most of those were relaxed by a learned potential and then loosely by DFT, which in a few left the potential's cell as it was.", "In our tests the cohesive energies of 22 transition metals missed by 0.4 eV per atom on average, and a compound carries its elements' errors in proportion.", "The states at the Fermi level are averaged over about 0.1 eV.", "A label such as Ti1 counts that element's sites, in the structure's order.", "The formation energy is relative to ω-Ti (lower in r²SCAN than its usual form) and antiferromagnetic δ-Mn (lower in r²SCAN than its usual form).", "r²SCAN can give a metal moments that are too large, or that the real one lacks, and can choose the wrong order.", "r²SCAN's large moments on Mn made several metals' volumes over 5% too large in our tests."], "caution": "Some of these results are doubtful; see the notes after them.", "structure": {"cell": {"a": 9.38}, "sites": [["Ti", "2a", 0, 0, 0], ["Ti", "8c", 0.1833, 0.1833, 0.1833], ["Mn", "24g", 0.0899, 0.0899, 0.7208], ["Mn", "24g", 0.1405, 0.1405, 0.4672]], "relaxed_in": "r²SCAN", "before_relaxation": {"source": "a guess, made by putting other elements into another crystal's structure, and relaxing or resizing it with learned potentials", "space_group": "I-43m", "cell": {"a": 9.068}, "sites": [["Ti", "2a", 0, 0, 0], ["Ti", "8c", 0.181, 0.181, 0.181], ["Mn", "24g", 0.0931, 0.0931, 0.7117], ["Mn", "24g", 0.1404, 0.1404, 0.4569]]}}, "values": {"formation_energy_eV_per_atom": -0.031, "energy_above_hull_meV_per_atom": 32, "cohesive_energy_eV_per_atom": 3.51, "band_gap_eV": 0.0, "states_at_fermi_level_per_eV_per_atom": 0.68, "unenhanced_sommerfeld_coefficient_mJ_per_K2_per_mol_of_atoms": 1.6, "density_g_per_cm3": 6.27, "volume_Å3_per_atom": 14.23, "magnetic_order": "antiferromagnetic", "kind_of_order_is_decided_in_this_method": true, "net_moment_μB_per_formula_unit": 0.0, "dimensions_of_bonding": 3, "is_polar": false, "nearest_neighbours_Å": {"Mn–Mn": 2.38, "Ti–Mn": 2.72}, "neighbours": {"Ti1": "12 Mn at 2.88 Å and 4 Ti at 2.98 Å", "Ti2": "15 Mn at 2.72 to 3.09 Å and 1 Ti at 2.98 Å", "Mn1": "8 Mn at 2.38 to 2.83 Å and 4 Ti (2 at 2.85, 1 at 2.88 and 1 at 3.03 Å) [distorted icosahedron]", "Mn2": "11 Mn at 2.47 to 2.83 Å and 2 Ti at 2.72 and 3.09 Å"}, "lowest_mixture_of_other_formulas": [{"formula": "TiMn2", "space_group": "Cmcm", "share_of_atoms": 0.517, "formation_energy_eV_per_atom": -0.107, "structure_is_from": "the Materials Project"}, {"formula": "Mn", "share_of_atoms": 0.483}], "energy_above_that_mixture_meV_per_atom": 25}, "notes_on_the_results": {"notes": ["The crystal lies 32 meV per atom above another structure of this formula, one built by analogy with a form of Ti₅Re₂₄, in space group I-42m. That structure has a formation energy of −0.063 eV per atom and 14.5 Å³ per atom, and is listed with 29 atoms in its primitive cell. On its own mesh of k-points, that structure's gap is zero in r²SCAN.", "A non-collinear magnetic order, of which none was calculated, is likely to be lower.", "In its magnetic order, a distortion strains the crystal by up to 0.9% and shifts atoms by up to 0.07 Å, which is averaged out in the structure that is given."]}, "run_times": {"relaxation_and_ground_state": ["The learned potential PET-OMat, first guess at the structure, which DFT may not use (29 atoms): 7 s on 4 vCPUs (AMD EPYC).", "r²SCAN single point, with its SCF unconverged (29 atoms, 3×3×3 k-mesh, spin-polarised): 9.6 min on 4 vCPUs (Intel Xeon).", "r²SCAN single point, 7 runs (29 atoms, spin-polarised): from 26 s to 27 min (both of those: 5×5×5 k-mesh, light settings) on 16 vCPUs, summing to 36 min.", "r²SCAN relaxation, 12 runs (spin-polarised): from 93 s (29 atoms, 5×5×5 k-mesh, 7 steps) to 8.2 min (29 atoms, 5×5×5 k-mesh, 12 steps) on 16 vCPUs, summing to 47 min.", "r²SCAN single point, 98 runs (spin-polarised): from 8 s (29 atoms, 5×5×5 k-mesh, light settings) to 12 min (58 atoms, 108 k-points, light settings) on 16 vCPUs, summing to 3.4 h.", "r²SCAN single point with band energies (29 atoms, 6×6×6 k-mesh, bands at 95 k-points, spin-polarised): 3.2 min on 16 vCPUs (Intel Xeon).", "Together these used 79 vCPU-hours."]}}